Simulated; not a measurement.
{"formula": "Zr2Co12As7", "space_group": "P-6", "property": "magnetic ground state among collinear orders", "method": {"name": "r²SCAN", "program": "dft", "known_error": "On metals of V to Ni other than oxides and halides in our tests, it told rightly whether a magnet has a net moment or is an antiferromagnet in 82 of 96, made strong magnets' net moments 14% too large on average, and gave moments to 13 of 22 that have no magnetic order. Its competing phases and elements may have used any of our builds. Put on one zero, their energies agreed within 0.13 meV per atom in nine of ten, but about one magnetic run in fifty ended in another state."}, "notes": ["The moments are spins alone, and a site's is that within a sphere whose radius is about 0.4 of its atom's shortest bond.", "A label such as Zr1 counts that element's sites, in the structure's order.", "The polarisation is averaged over about 0.1 eV.", "Moments that are too large can reverse the polarisation's sign, as they do in iron.", "r²SCAN puts the magnetic metals Cr, Fe and Co too low in energy beside many of their compounds, so one that has been made can seem unstable, most of all where that element is among its competing phases.", "In our tests r²SCAN made most magnetic metals' net moments too large, a few by over half. A weak moment can be several times too large, and even a large one may not be real."], "caution": "Some of these results are doubtful; see the notes after them.", "values": {"magnetic_order": "ferromagnetic", "kind_of_order_is_decided_in_this_method": true, "net_moment_μB_per_formula_unit": 11.13, "magnetisation_T": 0.48, "site_moments_μB": {"Zr1": 0.07, "Co1": 0.94, "Co2": 0.76, "Co3": 0.78, "Co4": 1.52}, "spin_polarisation_at_fermi_level_percent": 71, "list_of_orders": [{"order": "parallel spins", "energy_meV_per_magnetic_atom": 0}, {"order": "spins opposed in none of the Co1–Co2 pairs at 2.48 Å, none of the Co2–Co3 pairs at 2.63 Å and 2/3 of the Co1–Co3 pairs at 2.70 Å", "energy_meV_per_magnetic_atom": 28}, {"order": "spins opposed in none of the Co1–Co2 pairs at 2.48 Å, 1/3 of the Co2–Co3 pairs at 2.63 Å and 1/3 of the Co1–Co3 pairs at 2.70 Å", "energy_meV_per_magnetic_atom": 32}, {"order": "spins opposed in all of the Co1–Co2 pairs at 2.48 Å, half of the Co2–Co3 pairs at 2.63 Å and half of the Co1–Co3 pairs at 2.70 Å", "energy_meV_per_magnetic_atom": 64}]}, "structure": {"cell": {"a": 9.169, "c": 3.722}, "sites": [["Zr", "1a", 0, 0, 0], ["Zr", "1d", "1/3", "2/3", 0.5], ["Co", "3j", 0.0964, 0.393, 0], ["Co", "3j", 0.3864, 0.2076, 0], ["Co", "3k", 0.0517, 0.7659, 0.5], ["Co", "3k", 0.5494, 0.118, 0.5], ["As", "1e", "2/3", "1/3", 0], ["As", "3j", 0.0797, 0.6302, 0], ["As", "3k", 0.2556, 0.0417, 0.5]], "relaxed_in": "r²SCAN", "starting_structure": "a guess, made by putting other elements into another crystal's structure, and relaxing or resizing it with learned potentials"}, "ground_state": {"method": "r²SCAN", "program": "dft", "energy_above_hull_meV_per_atom": 16}, "notes_on_the_results": {"notes": ["By their coarse meshes of k-points, the list's energies can be several meV off.", "This is the lowest state found from 16 collinear starts. The list's distances and energies, per Co, are from rougher runs with fewer k-points, on the structure relaxed from parallel spins. With the two compared states relaxed and with the full k-points, the best other state (spins opposed in none of the Co1–Co2 pairs at 2.48 Å, half of Co2–Co3 at 2.63 Å and 1/3 of Co1–Co3 at 2.70 Å) lies 24 meV per Co higher. The list leaves out further states, from +62 up.", "The best other state has relaxed into a structure that differs from the ground state's by a strain of up to 0.7% and shifts of up to 0.11 Å. A start with parallel spins that is relaxed from there reaches no clearly lower form.", "It isn't a half-metal: the minority spin has a gap of 0.20 eV, but the Fermi level lies 0.15 eV below it."]}}